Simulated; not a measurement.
{"material": "P6₃/mmc Mg(10-10) on I4/mmm Gd₂BiO₂(103)", "family": "joints between two conductors", "design": {"substrate": "Gd2BiO2", "film": "Mg", "fit": 1}, "method": "One abrupt interface between two stoichiometric slabs in vacuum, at 0 K, with the film strained to the substrate. Indices are on the axes of each space group's standard setting. Each crystal was relaxed beforehand in r²SCAN+rVV10 in VASP. The learned potential PET-MAD ranked its faces and endings, and with D3 chose the arrangement, and but for magnetic metals and some other magnets set the film's thinning and inner displacements and each slab's far face, which DFT holds as they are. r²SCAN+rVV10 in our DFT code (PAW, 480 eV, dipole correction) relaxed up to 6 Å on each side of the interface, and the same atoms of each slab alone, for up to three pairs of endings. The values are those of the pair with the highest work of separation less the cost of its two cuts, which is the potential's less what the bare slabs gain in DFT.", "check_against_measurements": {"summary": "The works were compared with published values for 30 pairs. The 6 pairs of solid elements, whose values rest on estimated surface energies, were 0.27 J/m² off (root mean square), but the 24 of a metal on a carbide, nitride or boride, mostly measured as liquid drops and then raised by 28% (the median by which the solid metals' calculated surface energies exceed their liquids' measured surface tensions), were 1.3 J/m² too high on average, and their differences hardly beat predicting none (1.15 against 1.26 J/m²). The work functions of 41 faces, nearly all of elements, were 0.31 eV off, and 0.11 eV too low on average. Works between other compounds, and the distance, are unchecked. About a fifth of the library was added after this comparison: most of its magnets, ordered alloys and semimetals, every crystal of over 24 atoms, and those with Pr, Nd or a noble gas.", "properties": {"work of separation": {"bar": "missed, with an error in a change of 1.18 J/m², against a bar of 0.45 and 1.44 for predicting no change", "least_change_taken_as_resolved": "1.45 J/m²"}, "contact potential": {"bar": "missed, with an error in a change of 0.41 eV, against a bar of 0.30 and 0.82 for predicting no change", "least_change_taken_as_resolved": "0.45 eV"}}}, "known_limit": "Where our DFT code holds a lanthanide's 4f shell in the core, it uses pslibrary's PAW files with an added f projector. That projector was set by agreement with VASP, so a repeat in VASP isn't wholly independent.", "warnings": ["The 4f electrons of Gd are held in the core, as for a trivalent atom, by pslibrary's PAW files with an added f projector that was set by agreement with VASP.", "Nothing tests how far the two crystals would react in time, or whether this interface could be grown. Other faces, endings or oxygen contents can give very different values."], "caution": "Some of these results are doubtful; see the notes after them.", "substrate": {"formula": "Gd2BiO2", "space_group": "I4/mmm", "lattice_lengths_A": [3.882, 3.882, 13.511], "face": "(103)", "cells_in_the_ending": 1, "outer_planes_before_relaxing": "O, Gd₂Bi at 0.7 Å, O at 1.5 Å, O at 2.9 Å", "on_the_relaxed_bare_face": "each element's outermost atom lies at a depth of 0.0 Å for O, 0.7 Å for Gd and 0.8 Å for Bi", "bare_work_function_eV": 3.65}, "film": {"formula": "Mg", "space_group": "P6_3/mmc", "lattice_lengths_A": [3.142, 3.142, 5.236], "face": "(10-10)", "cells_in_the_ending": 1, "outer_planes_before_relaxing": "Mg, Mg at 0.9 Å, Mg at 2.7 Å", "note": "The lattice lengths are the unstrained crystal's, and the bare levels the strained film's.", "bare_work_function_eV": 3.78}, "fit": "9 cells of Mg(10-10) on 4 of Gd₂BiO₂(103), with [1-210] along [3-1-1], in 138.5 Å² and 170 atoms; the film is strained by −2.5% and −4.1% in the plane and +2.2% along its normal", "values": {"work_of_separation_J_per_m2": 1.1, "shortest_distance_across_A": 1.98, "contact_potential_eV": 0.13}, "standard_errors": {}, "definitions": {"work_of_separation_J_per_m2": "The energy to part the interface into two relaxed slabs, with the film still strained.", "shortest_distance_across_A": "The shortest distance between an atom of the substrate and one of the film.", "contact_potential_eV": "The film's work function less the substrate's, on the bare faces that join."}, "search": ["the learned potential PET-MAD, with D3's dispersion, relaxed 32 placings, and has a work of separation of 1.13 J/m² for this one", "Gd₂BiO₂ ends, before relaxing and in one cell of its face, in O, Gd₂Bi at 0.7 Å, O at 1.5 Å, O at 2.9 Å", "Mg ends, before relaxing and in one cell of its face, in Mg, Mg at 0.9 Å, Mg at 2.7 Å", "the potential has no spin, and was given Y in place of Gd"], "other_endings": [], "bonding": "shortest distance across 1.98 Å (Mg–O, the film's atom first); contacts within 1.17 times their covalent radii and 0.7 Å of both atoms' shortest: Mg–O 2.9 per nm² at 1.98–2.04 Å, Mg–Bi 4.3 per nm² at 2.87–3.31 Å, Mg–Gd 5.1 per nm² at 3.29–3.91 Å", "structure": {"cell_A": [[1.941, 8.919, 0.0], [-15.528, 0.0, 0.0], [0.0, 0.0, 38.4]], "symbols": "O Gd Bi Gd O O Gd Bi Gd O O Gd Bi Gd O O Gd Bi Gd O O Gd Bi Gd O O Gd Bi Gd O O Gd Bi Gd O O Gd Bi Gd O O Gd Bi Gd O O Gd Bi Gd O O Gd Bi Gd O O Gd Bi Gd O O Gd Bi Gd O O Gd Bi Gd O O Gd Bi Gd O O Gd Bi Gd O Mg Mg Mg Mg Mg Mg Mg Mg Mg Mg Mg Mg Mg Mg Mg Mg Mg Mg Mg Mg Mg Mg Mg Mg Mg Mg Mg Mg Mg Mg Mg Mg Mg Mg Mg Mg Mg Mg Mg Mg Mg Mg Mg Mg Mg Mg Mg Mg Mg Mg Mg Mg Mg Mg Mg Mg Mg Mg Mg Mg Mg Mg Mg Mg Mg Mg Mg Mg Mg Mg Mg Mg Mg Mg Mg Mg Mg Mg Mg Mg Mg Mg Mg Mg Mg Mg Mg Mg Mg Mg", "substrate_atoms": 80, "positions_from_the_learned_potential_A": [[-11.65, 3.68, 7.08], [-11.65, 1.63, 7.92], [-11.66, 7.45, 7.88], [-9.71, 4.49, 7.76], [-9.71, 2.45, 8.55], [-11.65, 1.29, 10.06], [-9.71, 8.08, 10.75], [-11.64, 5.05, 10.74], [-9.71, 2.1, 10.79], [-13.59, 0.0, 11.46], [-9.73, 7.63, 12.91], [-9.72, 5.53, 13.59], [-11.72, 2.6, 13.51], [-11.67, 8.44, 13.65], [-11.67, 6.32, 14.4], [-9.69, 5.02, 15.76], [-9.6, 2.86, 16.17], [-11.62, 0.07, 16.3], [-11.64, 5.74, 16.55], [-11.48, 3.52, 17.19], [-7.77, 3.68, 7.08], [-7.77, 1.63, 7.92], [-7.78, 7.45, 7.88], [-5.83, 4.49, 7.76], [-5.83, 2.45, 8.55], [-7.77, 1.29, 10.06], [-5.83, 8.08, 10.75], [-7.76, 5.05, 10.74], [-5.83, 2.1, 10.79], [-9.71, 0.0, 11.46], [-5.82, 7.65, 12.94], [-5.83, 5.52, 13.55], [-7.67, 2.57, 13.51], [-7.78, 8.46, 13.63], [-7.76, 6.35, 14.33], [-5.84, 5.07, 15.74], [-5.83, 2.94, 16.29], [-5.53, 8.85, 16.81], [-7.77, 5.85, 16.49], [-7.75, 3.66, 17.09], [-3.88, 3.68, 7.08], [-3.88, 1.63, 7.92], [-3.9, 7.45, 7.88], [-1.95, 4.49, 7.76], [-1.94, 2.45, 8.55], [-3.88, 1.29, 10.06], [-1.94, 8.08, 10.75], [-3.88, 5.05, 10.74], [-1.94, 2.1, 10.79], [-5.82, 0.0, 11.46], [-1.93, 7.59, 12.93], [-1.94, 5.44, 13.57], [-3.68, 2.42, 13.74], [-3.86, 8.44, 13.63], [-3.86, 6.3, 14.28], [-1.97, 4.93, 15.83], [-2.05, 2.88, 16.68], [-2.19, 8.77, 16.94], [-3.88, 5.85, 16.41], [-4.03, 3.78, 17.31], [-0.0, 3.68, 7.08], [-0.0, 1.63, 7.92], [-0.01, 7.45, 7.88], [-13.59, 4.49, 7.76], [-13.59, 2.45, 8.55], [-0.0, 1.29, 10.06], [-13.59, 8.08, 10.75], [0.0, 5.05, 10.74], [-13.59, 2.1, 10.79], [-1.94, 0.0, 11.46], [-13.59, 7.57, 12.92], [-13.57, 5.45, 13.61], [-0.13, 2.42, 13.76], [0.01, 8.4, 13.63], [-0.0, 6.24, 14.34], [-13.54, 4.87, 15.84], [-13.51, 2.79, 16.55], [1.37, 8.61, 16.77], [-0.0, 5.64, 16.44], [0.02, 3.54, 17.28], [-2.68, 2.65, 31.32], [0.12, 3.64, 30.42], [-2.36, 4.15, 28.56], [0.44, 5.14, 27.59], [-2.69, 2.66, 25.78], [0.12, 3.65, 24.79], [-2.38, 4.15, 23.02], [0.42, 5.17, 22.05], [-2.59, 2.64, 20.37], [0.15, 3.74, 19.24], [-7.64, 3.65, 31.32], [-4.84, 4.64, 30.42], [-7.32, 5.14, 28.56], [-4.52, 6.13, 27.59], [-7.65, 3.65, 25.78], [-4.84, 4.65, 24.79], [-7.34, 5.11, 22.97], [-4.51, 6.07, 21.98], [-7.73, 3.57, 19.1], [-4.64, 4.41, 19.15], [-12.6, 4.64, 31.32], [-9.8, 5.63, 30.42], [-12.28, 6.13, 28.56], [-9.48, 7.12, 27.59], [-12.61, 4.64, 25.78], [-9.8, 5.64, 24.79], [-12.26, 6.17, 23.02], [-9.46, 7.16, 22.06], [-12.66, 4.79, 20.31], [-9.81, 5.72, 19.49], [-1.39, 8.6, 31.32], [-0.53, 0.67, 30.42], [-3.01, 1.18, 28.56], [-0.2, 2.17, 27.59], [-1.39, 8.61, 25.78], [-0.53, 0.68, 24.79], [-3.04, 1.18, 23.02], [-0.18, 2.21, 22.1], [-1.35, 8.59, 20.19], [-0.48, 0.79, 19.39], [-8.29, 0.67, 31.32], [-5.49, 1.66, 30.42], [-7.97, 2.17, 28.56], [-5.16, 3.16, 27.59], [-8.29, 0.68, 25.78], [-5.49, 1.67, 24.79], [-7.98, 2.14, 22.94], [-5.25, 3.15, 21.91], [-8.39, 0.73, 20.01], [-5.44, 1.51, 19.35], [-13.25, 1.66, 31.32], [-10.45, 2.65, 30.42], [-12.93, 3.16, 28.56], [-10.13, 4.15, 27.59], [-13.25, 1.67, 25.78], [-10.45, 2.66, 24.79], [-12.9, 3.2, 23.03], [-10.07, 4.11, 21.94], [-13.31, 1.75, 20.31], [-10.92, 2.85, 19.03], [-2.04, 5.63, 31.32], [0.77, 6.62, 30.42], [-1.71, 7.12, 28.56], [1.09, 8.11, 27.59], [-2.04, 5.64, 25.78], [0.76, 6.63, 24.79], [-1.73, 7.12, 22.98], [1.11, 8.15, 22.03], [-1.99, 5.64, 20.14], [0.9, 6.78, 19.34], [-7.0, 6.62, 31.32], [-4.19, 7.61, 30.42], [-6.67, 8.11, 28.56], [-5.81, 0.18, 27.59], [-7.0, 6.63, 25.78], [-4.2, 7.62, 24.79], [-6.67, 8.09, 22.92], [-5.84, 0.14, 21.98], [-6.99, 6.43, 20.13], [-4.24, 7.53, 19.29], [-11.96, 7.61, 31.32], [-9.15, 8.6, 30.42], [-13.58, 0.18, 28.56], [-10.77, 1.17, 27.59], [-11.96, 7.62, 25.78], [-9.16, 8.61, 24.79], [-13.56, 0.23, 23.03], [-10.78, 1.18, 21.9], [-11.89, 7.71, 20.21], [-9.17, 8.6, 19.08]], "relaxed_positions_A": [[-11.65, 3.68, 7.08], [-11.65, 1.63, 7.92], [-11.66, 7.45, 7.88], [-9.71, 4.49, 7.76], [-9.71, 2.45, 8.55], [-11.65, 1.29, 10.06], [-9.71, 8.08, 10.75], [-11.64, 5.05, 10.74], [-9.71, 2.1, 10.79], [-13.59, 0.0, 11.46], [-9.72, 7.6, 12.95], [-9.73, 5.46, 13.63], [-11.78, 2.51, 13.64], [-11.66, 8.44, 13.7], [-11.67, 6.29, 14.47], [-9.71, 4.95, 15.84], [-9.62, 2.77, 16.32], [-11.56, -0.12, 16.49], [-11.63, 5.72, 16.65], [-11.51, 3.47, 17.35], [-7.77, 3.68, 7.08], [-7.77, 1.63, 7.92], [-7.78, 7.45, 7.88], [-5.83, 4.49, 7.76], [-5.83, 2.45, 8.55], [-7.77, 1.29, 10.06], [-5.83, 8.08, 10.75], [-7.76, 5.05, 10.74], [-5.83, 2.1, 10.79], [-9.71, 0.0, 11.46], [-5.82, 7.61, 12.96], [-5.84, 5.45, 13.58], [-7.73, 2.47, 13.62], [-7.78, 8.45, 13.68], [-7.77, 6.3, 14.38], [-5.85, 5.0, 15.81], [-5.85, 2.85, 16.39], [-5.65, 8.77, 16.91], [-7.78, 5.83, 16.57], [-7.75, 3.62, 17.24], [-3.88, 3.68, 7.08], [-3.88, 1.63, 7.92], [-3.9, 7.45, 7.88], [-1.95, 4.49, 7.76], [-1.94, 2.45, 8.55], [-3.88, 1.29, 10.06], [-1.94, 8.08, 10.75], [-3.88, 5.05, 10.74], [-1.94, 2.1, 10.79], [-5.82, 0.0, 11.46], [-1.93, 7.58, 12.97], [-1.93, 5.4, 13.62], [-3.7, 2.42, 13.77], [-3.88, 8.44, 13.68], [-3.87, 6.27, 14.34], [-1.97, 4.89, 15.91], [-2.05, 2.82, 16.76], [-2.33, 8.75, 17.04], [-3.9, 5.82, 16.49], [-4.02, 3.73, 17.43], [-0.0, 3.68, 7.08], [-0.0, 1.63, 7.92], [-0.01, 7.45, 7.88], [-13.59, 4.49, 7.76], [-13.59, 2.45, 8.55], [-0.0, 1.29, 10.06], [-13.59, 8.08, 10.75], [0.0, 5.05, 10.74], [-13.59, 2.1, 10.79], [-1.94, 0.0, 11.46], [-13.59, 7.57, 12.97], [-13.57, 5.42, 13.67], [-0.02, 2.43, 13.79], [0.01, 8.41, 13.69], [-0.0, 6.24, 14.42], [-13.55, 4.84, 15.93], [-13.53, 2.71, 16.65], [1.54, 8.6, 16.83], [0.0, 5.66, 16.56], [0.01, 3.53, 17.42], [-2.66, 2.66, 31.59], [0.14, 3.65, 30.69], [-2.34, 4.15, 28.83], [0.47, 5.14, 27.86], [-2.66, 2.67, 26.05], [0.14, 3.66, 25.06], [-2.35, 4.15, 23.25], [0.44, 5.16, 22.28], [-2.57, 2.62, 20.59], [0.15, 3.73, 19.39], [-7.62, 3.65, 31.59], [-4.82, 4.64, 30.69], [-7.3, 5.14, 28.83], [-4.49, 6.13, 27.86], [-7.62, 3.66, 26.05], [-4.82, 4.65, 25.06], [-7.32, 5.12, 23.2], [-4.49, 6.08, 22.19], [-7.72, 3.57, 19.24], [-4.58, 4.37, 19.27], [-12.58, 4.64, 31.59], [-9.78, 5.63, 30.69], [-12.26, 6.14, 28.83], [-9.46, 7.13, 27.86], [-12.58, 4.65, 26.05], [-9.78, 5.64, 25.06], [-12.23, 6.17, 23.27], [-9.45, 7.16, 22.27], [-12.65, 4.78, 20.56], [-9.81, 5.73, 19.66], [-1.37, 8.61, 31.59], [-0.5, 0.68, 30.69], [-2.98, 1.18, 28.83], [-0.18, 2.17, 27.86], [-1.37, 8.61, 26.05], [-0.51, 0.69, 25.06], [-3.01, 1.17, 23.26], [-0.17, 2.21, 22.31], [-1.33, 8.59, 20.42], [-0.47, 0.75, 19.51], [-8.27, 0.68, 31.59], [-5.46, 1.67, 30.69], [-7.95, 2.17, 28.83], [-5.14, 3.16, 27.86], [-8.27, 0.69, 26.05], [-5.47, 1.68, 25.06], [-7.96, 2.14, 23.17], [-5.23, 3.14, 22.1], [-8.36, 0.74, 20.21], [-5.41, 1.49, 19.48], [-13.23, 1.67, 31.59], [-10.43, 2.66, 30.69], [-12.91, 3.16, 28.83], [-10.1, 4.15, 27.86], [-13.23, 1.68, 26.05], [-10.43, 2.67, 25.06], [-12.89, 3.2, 23.27], [-10.06, 4.11, 22.15], [-13.3, 1.75, 20.56], [-10.92, 2.88, 19.2], [-2.01, 5.63, 31.59], [0.79, 6.62, 30.69], [-1.69, 7.13, 28.83], [1.11, 8.12, 27.86], [-2.02, 5.64, 26.05], [0.79, 6.63, 25.06], [-1.7, 7.12, 23.22], [1.12, 8.14, 22.23], [-1.96, 5.64, 20.39], [0.91, 6.77, 19.52], [-6.97, 6.62, 31.59], [-4.17, 7.61, 30.69], [-6.65, 8.12, 28.83], [-5.79, 0.19, 27.86], [-6.98, 6.63, 26.05], [-4.17, 7.62, 25.06], [-6.66, 8.09, 23.17], [-5.82, 0.12, 22.16], [-6.98, 6.46, 20.34], [-4.22, 7.52, 19.4], [-11.93, 7.61, 31.59], [-9.13, 8.6, 30.69], [-13.55, 0.19, 28.83], [-10.75, 1.18, 27.86], [-11.94, 7.62, 26.05], [-9.13, 8.61, 25.06], [-13.53, 0.22, 23.29], [-10.76, 1.18, 22.14], [-11.89, 7.7, 20.48], [-9.18, 8.63, 19.33]], "largest_force_eV_per_A": 0.01}, "notes_on_the_results": {"warnings": ["The joined cell has rearranged, moving an atom of Mg in Mg by 1.3 Å, and another search could end elsewhere."]}, "run_times": ["structure search with the learned potential PET-MAD and D3 (170 atoms): 261 s on 16 vCPUs (AMD EPYC).", "r²SCAN+rVV10 relaxation of a slab in our DFT code, 3 runs (80 to 170 atoms): 463 to 3,855 s each on 16 vCPUs (AMD EPYC).", "r²SCAN+rVV10 single point of a slab in our DFT code, 2 runs (80 to 170 atoms): 127 to 888 s each on 16 vCPUs (AMD EPYC).", "r²SCAN+rVV10 relaxation of a slab in our DFT code (90 atoms): 37 s on 16 vCPUs (AMD EPYC).", "r²SCAN+rVV10 single point of a slab in our DFT code (90 atoms): 42 s on 16 vCPUs (AMD EPYC)."]}